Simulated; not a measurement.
{"formula": "RbC8", "space_group": "Fddd", "property": "sound speeds, the Debye temperature, and rough estimates of the thermal conductivity", "method": {"name": "Christoffel's equation for sound, starting from the crystal as relaxed in BEEF-vdW", "program": "VASP 6.6.1", "run_in": "BEEF-vdW", "by_quantity": ["Debye temperature, longitudinal speed of sound, transverse speed of sound: BEEF-vdW, from the elastic constants"], "in_general": "The elastic constants, from strained cells in the ground state's own method, give the speeds and the Debye temperature. Cahill's model gives the conductivity of a glass, and Slack's formula a rough one for the crystal, with no scattering calculated and the anharmonicity guessed from Poisson's ratio. In our test on 51 measured crystals, with r²SCAN's elastic constants, Slack's was typically off by a factor of 2.6, either way. The ground state's own program gives the stresses. Our own scripts fit the elastic constants to them, and apply the published formulas."}, "structure": {"origin_choice": 2, "cell": {"a": 4.966, "b": 8.601, "c": 23.511}, "sites": [["Rb", "8a", 0.125, 0.125, 0.125], ["C", "32h", 0.1251, 0.2916, 0], ["C", "32h", 0.125, 0.2917, 0.501]], "relaxed_in": "BEEF-vdW", "starting_structure": "a calculated one from the Alexandria database"}, "values": {"longitudinal_sound_speed_of_a_polycrystal_in_km/s": 8.54, "shear_sound_speed_of_a_polycrystal_in_km/s": 5.22, "Debye_mean_of_the_sound_speeds_in_km/s": 2.26, "highest_sound_speed_in_any_direction_in_km/s": 15.53, "lowest_sound_speed_in_any_direction_in_km/s": 1.1, "acoustic_impedance_of_a_polycrystal_in_MRayl": 20.5, "Debye_temperature_from_the_elastic_constants_in_K": 279, "least_lattice_thermal_conductivity_at_300_K_by_Cahill's_model_in_W/(m_K)": 1.36, "lattice_thermal_conductivity_at_300_K_by_Slack's_formula_in_W/(m_K)": null}, "notes_on_the_results": {"notes": ["Sound, from the elastic constants by VASP's BEEF-vdW: in a polycrystal 8.54 km/s lengthwise and 5.22 in shear, from a bulk modulus of 88.0 GPa, a shear modulus of 65.3 GPa and a density of 2.40 g/cm³. Its acoustic impedance is 20.5 MRayl.", "The three waves' speeds in km/s are 15.53, 10.21 and 1.10 along a; 15.53, 10.21 and 1.17 along b; 3.15, 1.17 and 1.10 along c. Over all directions they range from 1.10 to 15.53.", "Debye temperature: 279 K, from a mean speed of 2.26 km/s, which is over the single crystal's directions and weights the slowest waves most.", "Cahill's model gives 1.36 W/(m K) at 300 K for the conductivity that its lattice would have as a glass, which is roughly the least that it could have.", "In BEEF-vdW it is a metal, whose electrons carry and scatter heat, so Slack's estimate is left out."]}, "run_times": {"this_calculation": ["The learned potential PET-OMat, finite-difference Hessian to precondition DFT's relaxation, 6 runs (18 atoms): 12 to 16 s each on 4 vCPUs (AMD EPYC), summing to 79 s.", "VASP, BEEF-vdW relaxation in a fixed cell for the elastic constants, 6 runs (18 atoms, 12×12×12 k-mesh): from 41 min to 73 min (both of those: 3 steps) on 32 vCPUs, summing to 5.5 h.", "Together these used 176 vCPU-hours."]}}